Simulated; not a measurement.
{"pair": "O–Pb", "atomic_numbers": [8, 82], "series": ["Short-range repulsion between O and another atom", "Short-range repulsion between Pb and another atom"], "about": "The energy of two neutral atoms as they're pushed together, over that of the separate atoms in the same method. It sets how an ion scatters and slows in plasma etching, sputtering and implantation. Each value is that of the lowest electronic state found with the nuclei at rest. A real collision can be too fast to stay in that state, and can eject electrons, and in a solid the neighbours change the last few eV.", "method": "All-electron calculations in PySCF, spin-unrestricted, with scalar relativity (spin-free X2C), Gaussian nuclei, density fitting and no spin–orbit coupling. The basis is Dyall's uncontracted all-electron triple-zeta one, to which we added even-tempered diffuse functions, and d and f functions in its gaps. It has no counterpoise correction. Of the functionals, r²SCAN is the main one, and only ωB97M-V has a term for dispersion.", "search": "At each distance r²SCAN searched the spins and the numbers of filled σ, π, δ and φ orbitals, in the like double-zeta basis, with real orbitals and the symmetry C2v. It moved one electron at a time, tried the neighbouring distances' configurations and orbitals, and tried opposite spins on the two atoms. The other methods ranked up to twelve of its configurations within 2 eV of its lowest, in that basis. Its own lowest few and each of theirs were then run in the triple-zeta basis, where each method gives its lowest. They all start from r²SCAN's orbitals, so they can miss a state that it puts higher or lacks, as where Hartree–Fock would part the two spins further, or slide into another of the same symmetry. No solution's stability was tested, so one may be a saddle point, and too high. For each free atom, up to eight within 2 eV were run in every method. A d-block atom was also run from every high-spin filling of its s and d orbitals, and of their hybrids. Under about 100 eV, Hartree–Fock then made a like search of its own for the pair, and gives the lower of its two results. MP2 and CCSD(T) weren't run on that search's states.", "correlated_methods": "CCSD(T) is unrestricted MP2 in the triple-zeta basis, plus the difference between CCSD(T) and MP2 in the double-zeta one, without its highest empty orbitals. For the pair it's the lowest over the configurations that are lowest in r²SCAN, ωB97M-V or MP2. A run with an amplitude over 0.6 has broken down, and isn't counted, for the pair or for an atom. CCSD(T) also needs the same Hartree–Fock determinant in both bases. So under 100 eV it isn't given where a jump in the difference between their MP2 correlation energies suggests otherwise, as at about 0.2% of points. MP2 and CCSD(T) correlate the outer 26 of the 90 electrons, and are given only at distances where a gap still lies between those and the rest. In MP2 tests of four heavy pairs that freeze shallow shells, that raised the repulsion by up to 4% at 20 to 110 eV, and by up to 16% at a few eV.", "formulas": "ZBL, Kr–C and Molière aren't calculations of this pair. They're the general screened Coulomb formulas that simulators of sputtering and implantation use, with the last two on Firsov's screening length, as in SDTrimSP's manual (Mutzke et al., report IPP 2019-02).", "numerical_checks": "A sample of 89 pairs was searched again, about twice as widely. Atoms with open d shells are the hardest to search, and there is one such atom in 39 of those pairs, and two in 14. Of the sample's 1845 distances, the second search was over 0.05 eV lower at 5 (at worst by 0.08 eV, for Mg–La at 2.2 Å, or 4% of its energy of 2.11 eV), and the first at 4 (at worst by 0.12 eV, for Br–Zr at 2 Å, or 7.1% of its energy of -1.67 eV). At 24 test geometries of 12 pairs, a much finer grid, exact integrals on the same density, and dropping fewer nearly dependent functions each moved r²SCAN's repulsion by at most 0.004 eV, and at most 0.7%.", "lab_check": "This sort of pair hasn't been checked against measurements, which we have only for pairs of noble gases. Pairs of noble gases missed our check against 26 curves of 14 pairs, which were fitted to the scattering of fast beams between 1954 and 1974, and mostly come from one review (Leonas, Sov. Phys. Usp. 15, 266 (1973)). At the middles of those curves, from 0.4 to 78 eV, r²SCAN's closest approach is off by a mean 5.4% (the mark was 5%, the signed mean is +3.7% and the worst 13%), CCSD(T)'s by 5.4% and the ZBL formula's by 9.7%. In its changes between pairs, of a mean 0.61 Å, r²SCAN is off by 21% (the mark was a third), with the right sign in 219 of the 222 over 0.1 Å.", "doubts": ["All the methods lack spin–orbit coupling, which is strong in Pb. In rough tests of six pairs with W, Pt, Pb or Bi (smeared r²SCAN without spin, in the double-zeta basis), it raised the repulsion by 8 to 48% at 2 to 5 eV, and moved it by up to 5% near 35 eV, and by at most 0.6% over 200 eV. So the last few eV are probably too low, and the free atom's spin needn't be the real one's."], "free_atoms_in_r²SCAN": {"O": {"spin": 2, "highest_filled_level_eV": -7.9}, "Pb": {"spin": 2, "highest_filled_level_eV": -4.2}}, "energies_eV": [{"distance_Å": 0.2, "r²SCAN": 10299.2, "LDA": 10287.1, "PBE0": 10296.8, "ωB97M-V": 10299.1, "Hartree–Fock": 10302.1, "ZBL": 11332.8, "Kr–C": 10517.1, "Molière": 10288.1}, {"distance_Å": 0.25, "r²SCAN": 6404.5, "LDA": 6393.0, "PBE0": 6403.3, "ωB97M-V": 6405.8, "Hartree–Fock": 6412.7, "ZBL": 6950.2, "Kr–C": 6444.5, "Molière": 6486.0}, {"distance_Å": 0.3, "r²SCAN": 4144.3, "LDA": 4135.3, "PBE0": 4143.2, "ωB97M-V": 4145.0, "Hartree–Fock": 4149.3, "ZBL": 4514.2, "Kr–C": 4181.5, "Molière": 4369.4}, {"distance_Å": 0.35, "r²SCAN": 2797.6, "LDA": 2789.5, "PBE0": 2796.5, "ωB97M-V": 2797.9, "Hartree–Fock": 2801.8, "MP2": 2798.2, "CCSD(T)": 2798.7, "ZBL": 3059.9, "Kr–C": 2826.3, "Molière": 3079.6}, {"distance_Å": 0.4, "r²SCAN": 1963.9, "LDA": 1956.5, "PBE0": 1963.0, "ωB97M-V": 1964.3, "Hartree–Fock": 1968.2, "MP2": 1964.8, "CCSD(T)": 1965.2, "ZBL": 2144.4, "Kr–C": 1971.1, "Molière": 2240.2}, {"distance_Å": 0.45, "r²SCAN": 1418.0, "LDA": 1411.1, "PBE0": 1417.2, "ωB97M-V": 1418.4, "Hartree–Fock": 1422.1, "MP2": 1419.1, "CCSD(T)": 1419.5, "ZBL": 1543.7, "Kr–C": 1409.8, "Molière": 1666.9}, {"distance_Å": 0.5, "r²SCAN": 1041.6, "LDA": 1035.3, "PBE0": 1040.8, "ωB97M-V": 1042.1, "Hartree–Fock": 1045.6, "MP2": 1042.8, "CCSD(T)": 1043.1, "ZBL": 1136.0, "Kr–C": 1029.6, "Molière": 1261.3}, {"distance_Å": 0.6, "r²SCAN": 582.1, "LDA": 576.7, "PBE0": 581.4, "ωB97M-V": 582.4, "Hartree–Fock": 585.7, "MP2": 582.8, "CCSD(T)": 583.2, "ZBL": 647.8, "Kr–C": 577.5, "Molière": 748.1}, {"distance_Å": 0.7, "r²SCAN": 339.1, "LDA": 334.5, "PBE0": 338.6, "ωB97M-V": 339.5, "Hartree–Fock": 343.3, "MP2": 339.9, "CCSD(T)": 340.4, "ZBL": 389.2, "Kr–C": 341.4, "Molière": 458.2}, {"distance_Å": 0.8, "r²SCAN": 204.5, "LDA": 200.7, "PBE0": 204.2, "ωB97M-V": 205.0, "Hartree–Fock": 208.6, "MP2": 205.1, "CCSD(T)": 205.6, "ZBL": 243.1, "Kr–C": 209.8, "Molière": 287.0}, {"distance_Å": 0.9, "r²SCAN": 126.3, "LDA": 123.0, "PBE0": 126.0, "ωB97M-V": 126.7, "Hartree–Fock": 130.1, "MP2": 126.7, "CCSD(T)": 127.2, "ZBL": 156.4, "Kr–C": 132.7, "Molière": 182.7}, {"distance_Å": 1.0, "r²SCAN": 79.01, "LDA": 76.02, "PBE0": 78.86, "ωB97M-V": 79.4, "Hartree–Fock": 82.73, "MP2": 79.01, "CCSD(T)": 79.76, "ZBL": 103.2, "Kr–C": 85.86, "Molière": 117.8}, {"distance_Å": 1.1, "r²SCAN": 48.39, "LDA": 45.46, "PBE0": 48.23, "ωB97M-V": 48.47, "Hartree–Fock": 52.25, "MP2": 47.87, "CCSD(T)": 48.69, "ZBL": 69.46, "Kr–C": 56.48, "Molière": 76.72}, {"distance_Å": 1.2, "r²SCAN": 27.78, "LDA": 25.1, "PBE0": 27.59, "ωB97M-V": 27.71, "Hartree–Fock": 31.66, "MP2": 27.09, "CCSD(T)": 27.85, "ZBL": 47.64, "Kr–C": 37.63, "Molière": 50.38}, {"distance_Å": 1.3, "r²SCAN": 14.42, "LDA": 12.05, "PBE0": 14.33, "ωB97M-V": 14.36, "Hartree–Fock": 18.11, "MP2": 13.75, "CCSD(T)": 14.43, "ZBL": 33.22, "Kr–C": 25.33, "Molière": 33.32}, {"distance_Å": 1.4, "r²SCAN": 5.974, "LDA": 3.848, "PBE0": 5.972, "ωB97M-V": 5.94, "Hartree–Fock": 9.569, "MP2": 5.34, "CCSD(T)": 5.967, "ZBL": 23.51, "Kr–C": 17.19, "Molière": 22.17}, {"distance_Å": 1.5, "r²SCAN": 0.781, "LDA": -1.173, "PBE0": 0.854, "ωB97M-V": 0.786, "Hartree–Fock": 4.376, "MP2": 0.173, "CCSD(T)": 0.768, "ZBL": 16.88, "Kr–C": 11.75, "Molière": 14.82}, {"distance_Å": 1.6, "r²SCAN": -2.285, "LDA": -4.124, "PBE0": -2.149, "ωB97M-V": -2.232, "Hartree–Fock": 1.381, "MP2": -2.887, "CCSD(T)": -2.302, "ZBL": 12.27, "Kr–C": 8.068, "Molière": 9.956}, {"distance_Å": 1.8, "r²SCAN": -4.783, "LDA": -6.498, "PBE0": -4.538, "ωB97M-V": -4.609, "Hartree–Fock": -0.838, "MP2": -5.43, "CCSD(T)": -4.818, "ZBL": 6.714, "Kr–C": 3.857, "Molière": 4.542}], "closest_approach": {"about": "The turning point of a head-on collision with that energy in the centre-of-mass frame, by interpolating each method's energies.", "values": [{"energy_eV": 1, "distance_Å": {"r²SCAN": 1.494, "LDA": 1.45, "PBE0": 1.496, "ωB97M-V": 1.495, "Hartree–Fock": 1.62, "MP2": 1.48, "CCSD(T)": 1.494, "ZBL": 2.523, "Kr–C": 2.175, "Molière": 2.194}, "formulas'_errors_in_%_of_r²SCAN's_distance": {"ZBL": 68.8, "Kr–C": 45.5, "Molière": 46.8}, "of_the_methods_but_Hartree–Fock": {"spread_in_%_of_r²SCAN's_distance": 3.1, "against_ZBL": "all stop the atoms closer together"}}, {"energy_eV": 3, "distance_Å": {"r²SCAN": 1.451, "LDA": 1.414, "PBE0": 1.452, "ωB97M-V": 1.451, "Hartree–Fock": 1.538, "MP2": 1.439, "CCSD(T)": 1.451, "ZBL": 2.089, "Kr–C": 1.869, "Molière": 1.907}, "formulas'_errors_in_%_of_r²SCAN's_distance": {"ZBL": 44.0, "Kr–C": 28.8, "Molière": 31.4}, "of_the_methods_but_Hartree–Fock": {"spread_in_%_of_r²SCAN's_distance": 2.6, "against_ZBL": "all stop the atoms closer together"}}, {"energy_eV": 10, "distance_Å": {"r²SCAN": 1.346, "LDA": 1.321, "PBE0": 1.346, "ωB97M-V": 1.346, "Hartree–Fock": 1.394, "MP2": 1.339, "CCSD(T)": 1.346, "ZBL": 1.666, "Kr–C": 1.543, "Molière": 1.599}, "formulas'_errors_in_%_of_r²SCAN's_distance": {"ZBL": 23.8, "Kr–C": 14.6, "Molière": 18.8}, "of_the_methods_but_Hartree–Fock": {"spread_in_%_of_r²SCAN's_distance": 1.9, "against_ZBL": "all stop the atoms closer together"}}, {"energy_eV": 30, "distance_Å": {"r²SCAN": 1.187, "LDA": 1.172, "PBE0": 1.186, "ωB97M-V": 1.187, "Hartree–Fock": 1.21, "MP2": 1.183, "CCSD(T)": 1.187, "ZBL": 1.329, "Kr–C": 1.257, "Molière": 1.326}, "formulas'_errors_in_%_of_r²SCAN's_distance": {"ZBL": 12.0, "Kr–C": 5.9, "Molière": 11.7}, "of_the_methods_but_Hartree–Fock": {"spread_in_%_of_r²SCAN's_distance": 1.3, "against_ZBL": "all stop the atoms closer together"}}, {"energy_eV": 100, "distance_Å": {"r²SCAN": 0.95, "LDA": 0.943, "PBE0": 0.949, "ωB97M-V": 0.951, "Hartree–Fock": 0.958, "MP2": 0.95, "CCSD(T)": 0.952, "ZBL": 1.008, "Kr–C": 0.964, "Molière": 1.038}, "formulas'_errors_in_%_of_r²SCAN's_distance": {"ZBL": 6.1, "Kr–C": 1.5, "Molière": 9.3}, "of_the_methods_but_Hartree–Fock": {"spread_in_%_of_r²SCAN's_distance": 0.9, "against_ZBL": "all stop the atoms closer together"}}, {"energy_eV": 300, "distance_Å": {"r²SCAN": 0.724, "LDA": 0.721, "PBE0": 0.723, "ωB97M-V": 0.724, "Hartree–Fock": 0.726, "MP2": 0.724, "CCSD(T)": 0.725, "ZBL": 0.754, "Kr–C": 0.726, "Molière": 0.79}, "formulas'_errors_in_%_of_r²SCAN's_distance": {"ZBL": 4.2, "Kr–C": 0.3, "Molière": 9.2}, "of_the_methods_but_Hartree–Fock": {"spread_in_%_of_r²SCAN's_distance": 0.5, "against_ZBL": "all stop the atoms closer together"}}, {"energy_eV": 1000, "distance_Å": {"r²SCAN": 0.507, "LDA": 0.506, "PBE0": 0.507, "ωB97M-V": 0.507, "Hartree–Fock": 0.507, "MP2": 0.507, "CCSD(T)": 0.507, "ZBL": 0.522, "Kr–C": 0.505, "Molière": 0.543}, "formulas'_errors_in_%_of_r²SCAN's_distance": {"ZBL": 3.0, "Kr–C": -0.4, "Molière": 7.3}, "of_the_methods_but_Hartree–Fock": {"spread_in_%_of_r²SCAN's_distance": 0.3, "against_ZBL": "all stop the atoms closer together"}}, {"energy_eV": 3000, "distance_Å": {"r²SCAN": 0.3407, "LDA": 0.3403, "PBE0": 0.3407, "ωB97M-V": 0.3407, "Hartree–Fock": 0.3409, "ZBL": 0.3527, "Kr–C": 0.3421, "Molière": 0.354}, "formulas'_errors_in_%_of_r²SCAN's_distance": {"ZBL": 3.5, "Kr–C": 0.4, "Molière": 3.9}, "of_the_methods_but_Hartree–Fock": {"spread_in_%_of_r²SCAN's_distance": 0.1, "against_ZBL": "all stop the atoms closer together"}}]}, "momentum_transfer_cross_section": {"about": "The classical scattering integral of 1 − cos θ over the impact area, at that energy in the centre-of-mass frame, by our own quadrature. A calculated curve counts only where it's positive, so the pair's attraction is left out. The nuclear stopping is the energy that the moving atom loses to one at rest, integrated over the impact area, and so is that area times half its loss in a head-on collision. It's for the elements' mean masses, and leaves out electronic stopping.", "values": [{"energy_eV": 100, "area_Å²": {"r²SCAN": 3.35, "LDA": 3.29, "PBE0": 3.34, "ωB97M-V": 3.35, "Hartree–Fock": 3.41, "MP2": 3.34, "CCSD(T)": 3.36, "ZBL": 3.78, "Kr–C": 3.45, "Molière": 3.95}, "formulas'_errors_in_%_of_r²SCAN's_area": {"ZBL": 13.1, "Kr–C": 3.3, "Molière": 17.9}, "nuclear_stopping": {"O on Pb": {"energy_in_the_laboratory_eV": 108, "eV_Å²": {"r²SCAN": 48.0, "ZBL": 54.3}}, "Pb on O": {"energy_in_the_laboratory_eV": 1395, "eV_Å²": {"r²SCAN": 621.0, "ZBL": 703.0}}}}, {"energy_eV": 300, "area_Å²": {"r²SCAN": 2.02, "LDA": 2.0, "PBE0": 2.02, "ωB97M-V": 2.02, "Hartree–Fock": 2.03, "MP2": 2.02, "CCSD(T)": 2.03, "ZBL": 2.19, "Kr–C": 2.02, "Molière": 2.38}, "formulas'_errors_in_%_of_r²SCAN's_area": {"ZBL": 8.5, "Kr–C": 0.2, "Molière": 18.1}, "nuclear_stopping": {"O on Pb": {"energy_in_the_laboratory_eV": 323, "eV_Å²": {"r²SCAN": 86.8, "ZBL": 94.2}}, "Pb on O": {"energy_in_the_laboratory_eV": 4185, "eV_Å²": {"r²SCAN": 1120.0, "ZBL": 1220.0}}}}, {"energy_eV": 1000, "area_Å²": {"r²SCAN": 1.03, "LDA": 1.03, "PBE0": 1.03, "ωB97M-V": 1.03, "Hartree–Fock": 1.03, "MP2": 1.03, "CCSD(T)": 1.03, "ZBL": 1.1, "Kr–C": 1.02, "Molière": 1.21}, "formulas'_errors_in_%_of_r²SCAN's_area": {"ZBL": 6.2, "Kr–C": -1.0, "Molière": 16.9}, "nuclear_stopping": {"O on Pb": {"energy_in_the_laboratory_eV": 1077, "eV_Å²": {"r²SCAN": 148.0, "ZBL": 157.0}}, "Pb on O": {"energy_in_the_laboratory_eV": 13951, "eV_Å²": {"r²SCAN": 1920.0, "ZBL": 2030.0}}}}, {"energy_eV": 3000, "area_Å²": {"r²SCAN": 0.496, "LDA": 0.494, "PBE0": 0.496, "ωB97M-V": 0.496, "Hartree–Fock": 0.496, "ZBL": 0.526, "Kr–C": 0.495, "Molière": 0.554}, "formulas'_errors_in_%_of_r²SCAN's_area": {"ZBL": 6.2, "Kr–C": -0.2, "Molière": 11.7}, "nuclear_stopping": {"O on Pb": {"energy_in_the_laboratory_eV": 3232, "eV_Å²": {"r²SCAN": 213.0, "ZBL": 226.0}}, "Pb on O": {"energy_in_the_laboratory_eV": 41852, "eV_Å²": {"r²SCAN": 2760.0, "ZBL": 2930.0}}}}]}, "electronic_states": {"about": "In r²SCAN. The screening is the energy as a share of the bare nuclei's repulsion. The spin is the excess of electrons with one spin over those with the other, or 2S. Where S² is well over S(S + 1), the determinant mixes several spin states, and its spin needn't be the true ground state's. Other methods' spins are given where their lowest configuration's differs. A dipole is positive if the second atom's end is. The next configuration's energy is over the lowest's, and is given only where one that was run lies within 1 eV. It has to differ in its numbers of σ, π, δ or φ electrons, or of doubly filled orbitals.", "values": [{"distance_Å": 0.2, "screening": 0.218, "electrons": "32 σ, 38 π, 16 δ, 4 φ", "spin": 2, "S²": 2.02, "highest_filled_level_eV": -2.21, "dipole_D": -2.83, "next_configuration_eV": 0.59, "starts_tried": 15}, {"distance_Å": 0.25, "screening": 0.169, "electrons": "32 σ, 38 π, 16 δ, 4 φ", "spin": 2, "S²": 2.01, "highest_filled_level_eV": -2.37, "dipole_D": -2.09, "next_configuration_eV": 0.55, "starts_tried": 15}, {"distance_Å": 0.3, "screening": 0.132, "electrons": "32 σ, 38 π, 16 δ, 4 φ", "spin": 2, "S²": 2.01, "highest_filled_level_eV": -2.05, "dipole_D": -3.51, "next_configuration_eV": 0.4, "starts_tried": 16}, {"distance_Å": 0.35, "screening": 0.104, "electrons": "32 σ, 38 π, 16 δ, 4 φ", "spin": 2, "S²": 2.01, "highest_filled_level_eV": -2.12, "dipole_D": -3.91, "next_configuration_eV": 0.04, "starts_tried": 15}, {"distance_Å": 0.4, "screening": 0.0832, "electrons": "33 σ, 37 π, 16 δ, 4 φ", "spin": 2, "S²": 2.01, "highest_filled_level_eV": -3.15, "dipole_D": 1.47, "starts_tried": 12}, {"distance_Å": 0.45, "screening": 0.0676, "electrons": "33 σ, 37 π, 16 δ, 4 φ", "spin": 2, "S²": 2.01, "highest_filled_level_eV": -3.16, "dipole_D": 1.66, "starts_tried": 12}, {"distance_Å": 0.5, "screening": 0.0551, "electrons": "33 σ, 37 π, 16 δ, 4 φ", "spin": 2, "S²": 2.01, "highest_filled_level_eV": -3.46, "dipole_D": 2.18, "starts_tried": 12}, {"distance_Å": 0.6, "screening": 0.037, "electrons": "33 σ, 37 π, 16 δ, 4 φ", "spin": 2, "S²": 2.01, "highest_filled_level_eV": -3.49, "dipole_D": 2.67, "next_configuration_eV": 0.27, "starts_tried": 13}, {"distance_Å": 0.7, "screening": 0.0251, "electrons": "32 σ, 38 π, 16 δ, 4 φ", "spin": 2, "S²": 2.01, "highest_filled_level_eV": -2.49, "dipole_D": -1.02, "next_configuration_eV": 0.83, "starts_tried": 11}, {"distance_Å": 0.8, "screening": 0.0173, "electrons": "32 σ, 38 π, 16 δ, 4 φ", "spin": 2, "S²": 2.01, "highest_filled_level_eV": -2.81, "dipole_D": -1.01, "starts_tried": 11}, {"distance_Å": 0.9, "screening": 0.012, "electrons": "32 σ, 38 π, 16 δ, 4 φ", "spin": 2, "S²": 2.01, "highest_filled_level_eV": -2.97, "dipole_D": -0.95, "starts_tried": 12}, {"distance_Å": 1.0, "screening": 0.00836, "electrons": "32 σ, 38 π, 16 δ, 4 φ", "spin": 2, "S²": 2.01, "highest_filled_level_eV": -3.09, "dipole_D": -0.78, "next_configuration_eV": 0.06, "starts_tried": 13}, {"distance_Å": 1.1, "screening": 0.00564, "electrons": "33 σ, 37 π, 16 δ, 4 φ", "spin": 2, "S²": 2.0, "highest_filled_level_eV": -2.87, "dipole_D": -1.94, "spin_in_other_methods": {"LDA": 0, "PBE0": 0, "ωB97M-V": 0, "MP2": 0, "CCSD(T)": 0}, "next_configuration_eV": 0.14, "starts_tried": 12}, {"distance_Å": 1.2, "screening": 0.00353, "electrons": "34 σ, 36 π, 16 δ, 4 φ", "spin": 0, "S²": 0.0, "highest_filled_level_eV": -3.55, "dipole_D": -2.06, "starts_tried": 14}, {"distance_Å": 1.3, "screening": 0.00198, "electrons": "34 σ, 36 π, 16 δ, 4 φ", "spin": 0, "S²": 0.0, "highest_filled_level_eV": -4.38, "dipole_D": -0.59, "starts_tried": 11}, {"distance_Å": 1.4, "screening": 0.000885, "electrons": "34 σ, 36 π, 16 δ, 4 φ", "spin": 0, "S²": 0.0, "highest_filled_level_eV": -5.09, "dipole_D": 0.61, "starts_tried": 11}, {"distance_Å": 1.5, "screening": 0.000124, "electrons": "34 σ, 36 π, 16 δ, 4 φ", "spin": 0, "S²": 0.0, "highest_filled_level_eV": -5.62, "dipole_D": 1.61, "starts_tried": 14}, {"distance_Å": 1.6, "screening": -0.000387, "electrons": "34 σ, 36 π, 16 δ, 4 φ", "spin": 0, "S²": 0.0, "highest_filled_level_eV": -6.0, "dipole_D": 2.46, "starts_tried": 13}, {"distance_Å": 1.8, "screening": -0.000911, "electrons": "34 σ, 36 π, 16 δ, 4 φ", "spin": 0, "S²": 0.0, "highest_filled_level_eV": -6.37, "dipole_D": 3.86, "starts_tried": 13}]}, "convergence_with_the_basis": [{"distance_Å": 0.35, "r²SCAN_eV": {"double_zeta": 2818.2, "triple_zeta": 2797.6, "quadruple_zeta": 2795.4}, "triple_over_quadruple_in_%": 0.1}, {"distance_Å": 0.7, "r²SCAN_eV": {"double_zeta": 346.3, "triple_zeta": 339.1, "quadruple_zeta": 337.8}, "triple_over_quadruple_in_%": 0.4}, {"distance_Å": 1.2, "r²SCAN_eV": {"double_zeta": 28.23, "triple_zeta": 27.78, "quadruple_zeta": 27.74}, "triple_over_quadruple_in_%": 0.2}, {"distance_Å": 1.4, "r²SCAN_eV": {"double_zeta": 6.143, "triple_zeta": 5.974, "quadruple_zeta": 5.957}, "triple_over_quadruple_in_%": 0.3}], "against_VASP": {"about": "How close VASP's PAW files can come. These are other runs than those above: r²SCAN without spin and with Fermi smearing of 0.3 eV, for the pair and its atoms, so that both codes treat spin and occupations alike. The values are free energies. VASP had its PBE-made files, a cubic box of 11 Å and the stated cutoff. Its error is against PySCF with all electrons, and includes those of its frozen cores, its overlapping spheres, its cutoff and its box, and that of PySCF's basis. The box's reached 3.5% in tests with Cs, at 3 eV. VASP's error is given as a percentage only where the all-electron repulsion is over 3 eV. A null is a run that didn't converge or finish, as VASP's may not where its spheres overlap far.", "values": [{"distance_Å": 0.8, "all_electrons_eV": 203.0, "VASP_eV": {"O and Pb at 400 eV": 105.7, "O and Pb_d at 400 eV": 190.1, "O_h_GW and Pb_sv_GW at 900 eV": 232.2}, "error_in_%": {"O and Pb at 400 eV": -47.9, "O and Pb_d at 400 eV": -6.3, "O_h_GW and Pb_sv_GW at 900 eV": 14.4}}, {"distance_Å": 0.9, "all_electrons_eV": 124.7, "VASP_eV": {"O and Pb at 400 eV": 70.85, "O and Pb_d at 400 eV": 118.3, "O_h_GW and Pb_sv_GW at 900 eV": 139.3}, "error_in_%": {"O and Pb at 400 eV": -43.2, "O and Pb_d at 400 eV": -5.2, "O_h_GW and Pb_sv_GW at 900 eV": 11.7}}, {"distance_Å": 1.0, "all_electrons_eV": 77.16, "VASP_eV": {"O and Pb at 400 eV": 46.03, "O and Pb_d at 400 eV": 70.65, "O_h_GW and Pb_sv_GW at 900 eV": 83.46}, "error_in_%": {"O and Pb at 400 eV": -40.3, "O and Pb_d at 400 eV": -8.4, "O_h_GW and Pb_sv_GW at 900 eV": 8.2}}, {"distance_Å": 1.1, "all_electrons_eV": 46.43, "VASP_eV": {"O and Pb at 400 eV": 28.53, "O and Pb_d at 400 eV": 40.17, "O_h_GW and Pb_sv_GW at 900 eV": 49.27}, "error_in_%": {"O and Pb at 400 eV": -38.6, "O and Pb_d at 400 eV": -13.5, "O_h_GW and Pb_sv_GW at 900 eV": 6.1}}, {"distance_Å": 1.2, "all_electrons_eV": 26.01, "VASP_eV": {"O and Pb at 400 eV": 16.32, "O and Pb_d at 400 eV": 21.49, "O_h_GW and Pb_sv_GW at 900 eV": 27.21}, "error_in_%": {"O and Pb at 400 eV": -37.3, "O and Pb_d at 400 eV": -17.4, "O_h_GW and Pb_sv_GW at 900 eV": 4.6}}, {"distance_Å": 1.3, "all_electrons_eV": 12.7, "VASP_eV": {"O and Pb at 400 eV": 7.915, "O and Pb_d at 400 eV": 10.17, "O_h_GW and Pb_sv_GW at 900 eV": 13.12}, "error_in_%": {"O and Pb at 400 eV": -37.7, "O and Pb_d at 400 eV": -20.0, "O_h_GW and Pb_sv_GW at 900 eV": 3.2}}, {"distance_Å": 1.4, "all_electrons_eV": 4.271, "VASP_eV": {"O and Pb at 400 eV": 2.215, "O and Pb_d at 400 eV": 3.163, "O_h_GW and Pb_sv_GW at 900 eV": 4.417}, "error_in_%": {"O and Pb at 400 eV": -48.1, "O and Pb_d at 400 eV": -25.9, "O_h_GW and Pb_sv_GW at 900 eV": 3.4}}, {"distance_Å": 1.5, "all_electrons_eV": -0.917, "VASP_eV": {"O and Pb at 400 eV": -1.563, "O and Pb_d at 400 eV": -1.253, "O_h_GW and Pb_sv_GW at 900 eV": -0.84}}, {"distance_Å": 1.6, "all_electrons_eV": -3.983, "VASP_eV": {"O and Pb at 400 eV": -3.985, "O and Pb_d at 400 eV": -4.006, "O_h_GW and Pb_sv_GW at 900 eV": -3.932}}, {"distance_Å": 1.8, "all_electrons_eV": -6.481, "VASP_eV": {"O and Pb at 400 eV": -6.245, "O and Pb_d at 400 eV": -6.417, "O_h_GW and Pb_sv_GW at 900 eV": -6.463}}, {"distance_Å": 2.0, "all_electrons_eV": -6.636, "VASP_eV": {"O and Pb at 400 eV": -6.538, "O and Pb_d at 400 eV": -6.61, "O_h_GW and Pb_sv_GW at 900 eV": -6.638}}]}, "run_times": ["a free atom's levels in PySCF, in r²SCAN and then Hartree–Fock, to choose its frozen core, 2 runs (1 atoms): 2 to 9 s each on 16 vCPUs (AMD EPYC).", "all-electron runs of a free atom in PySCF: a search of its configurations in r²SCAN, and then LDA, PBE0, ωB97M-V, Hartree–Fock, MP2 and CCSD(T), 2 runs (1 atoms): 7 to 93 s each on 16 vCPUs (AMD EPYC).", "all-electron runs of the pair at each distance in PySCF: a search of its configurations in r²SCAN, and then LDA, PBE0, ωB97M-V, Hartree–Fock, MP2 and CCSD(T) (2 atoms): 2,050 s on 32 vCPUs (AMD EPYC).", "a search of the pair's configurations, in all-electron Hartree–Fock in PySCF (2 atoms): 489 s on 16 vCPUs (AMD EPYC).", "all-electron r²SCAN single points without spin in PySCF, of the pair and its atoms (2 atoms): 131 s on 16 vCPUs (AMD EPYC)."]}